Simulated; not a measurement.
{"title": "Dissociative adsorption, on bare Co(0001): Ni(CO)₄ dissociates at its bond to CO", "sort": "dissociative adsorption", "process": "Steps of this sort occur in chemical vapour and atomic layer deposition. These molecules and this surface are one of many combinations that were calculated for comparison, and need not be a working process.", "equation": "Ni(CO)₄ → Ni(CO)₃* + CO*", "notation": "A star marks what is bound to the surface. CO is carbonyl.", "surface": "bare Co(0001)", "molecules": ["Ni(CO)₄, tetracarbonylnickel"], "series": [{"series": "on several surfaces: Ni(CO)₄ dissociates at its bond to CO", "what_changes": "the surface", "here": "bare Co(0001)"}], "method": {"slab": "The slab was cut from the bulk crystal, with 4 atomic layers. The lowest 2 are held at the bulk's places. The cell has r²SCAN+rVV10's own lattice constants. For this record DFT relaxed all but the 32 held atoms of the slab's 64 (Co₆₄), in a periodic cell of 9.85 by 9.85 Å at 120° (0.84 nm²) that is 25 Å high.", "dft": "Plane-wave PAW DFT in our DFT code, with a cutoff of 540 eV (around which the plane waves fade out), a 3×3 mesh of k-points shifted from Γ by 0.5 and 0.5 of a step, Gaussian smearing of 0.2 eV and a dipole correction. Each gas is one molecule in a box, at the same cutoff. Structures were converged on r²SCAN+rVV10's own forces, to 0.03 eV/Å unless a doubt says otherwise, by our optimiser, in which a learned potential only chooses the next point. Each energy is then a single point with a search for lower electronic states, magnetic ones included. That search keeps the metal's magnetic order.", "search": "Paths were searched with the potential PET-MAD (PET-MAD-S 1.6, learned from r²SCAN without spin), with D3(BJ) added. From 6 choices of reacting atoms it relaxed 207 poses with the bonds half made, tried to climb from 29 of them to saddles, and drove the bonds from 20 other starts, and found 15 paths, repeats included. The choices were of these sorts: over one Co atom; with the molecule's Ni brought to a Co atom bonded to nine Co, and its C to a Co atom bonded to nine Co; with only the ligand brought to a Co atom bonded to nine Co. A second learned potential made 143 further searches for saddles and relaxed 200 poses of the adsorbed gas. The path that is given began as the second potential's proposal. 4 of the lowest paths were then tried in DFT. The record gives one that runs downhill from the gas if there is one, and otherwise the lowest, preferring those without side reactions. Each saddle has a negative curvature in DFT, and was followed down on both sides. A lower path, or another reaction altogether, may exist. Any barrier between the gas and the path's start wasn't searched for in DFT.", "zero_point_terms": "They are harmonic, from the vibrations of 11 atoms at and around the reacting bonds, with all the others held. Each is for r²SCAN+rVV10's own states, and needn't suit a method whose value is between others.", "warnings": "The optimiser's points go through the program's interface for dynamics, which can warn of a trajectory's energy whenever the search jumps to an unrelated structure. A real change of electronic state at a given structure shows against its single point, and is then listed as a doubt."}, "known_errors": ["This sort of step missed our check against measurements. Against 10 barriers from the gas to the dissociation of H₂, CH₄ and NH₃ on elemental metals, derived from experiments, r²SCAN+rVV10 was off by 0.34 eV on average (55% of their mean size), and too low in 9. Of 24 differences over 0.3 eV between those cases, r²SCAN+rVV10 had the right sign in 24, and was off by 0.26 eV (35%) on average. Most of the references are for a rigid face, where ours relaxes. That of H₂ on Ru is on the way in from the gas, where ours is a later saddle. No precursor was checked.", "In 97 random steps of this kind, searched with one potential, a second search with twice the tries found a path more than 0.1 eV lower, or one with no barrier, in 16, where barriers averaged 0.9 eV. Three slower ones hadn't ended, and neither search can find a mechanism that wasn't among its routes.", "On our structures, mostly of non-metals, VASP's single points repeated 133 of r²SCAN+rVV10's barriers to 0.008 eV on average (1% of their mean size), and 159 reaction energies to 0.012 eV (1%). A finer k-mesh moved such values by under 0.01 eV on average (under 1%), and by 0.17 eV at most.", "Energies are electronic ones, extrapolated to no smearing, with no zero-point, thermal or entropy terms and no spin–orbit coupling. They hold for this slab and coverage, and the slab's size wasn't varied for this case."], "reacting_bonds": {"site_and_mechanism": "with the molecule's Ni brought to a Co atom bonded to nine Co, and its C to a Co atom bonded to nine Co", "bonds_to_break": ["Ni65–C66"], "pairs_that_the_search_drew_together": ["Ni65–Co52", "C66–Co64"]}, "outcome": "One saddle was found on the path.", "values": [{"quantity": "barrier", "definition": "The energy of the saddle less that of the path's start.", "eV": {"r²SCAN+rVV10": 0.0, "rev-vdW-DF2": 0.01, "RPBE": 0.02}, "agreement": "The slab's 2 methods with dispersion span 0.01 eV.", "zero_point_term_to_add_eV": {"r²SCAN+rVV10": 0.0}}, {"quantity": "saddle's energy from the gas", "definition": "The energy of the saddle less that of the reactants apart. It's negative where the saddle lies below the gas's level.", "eV": {"r²SCAN+rVV10": -2.97, "rev-vdW-DF2": -2.88, "RPBE": -1.2}, "zero_point_term_to_add_eV": {"r²SCAN+rVV10": -0.05}}, {"quantity": "reverse barrier", "definition": "The energy of the saddle less that of the path's end.", "eV": {"r²SCAN+rVV10": 0.24, "rev-vdW-DF2": 0.29, "RPBE": 0.39}, "agreement": "The slab's 2 methods with dispersion span 0.05 eV, or 21% of r²SCAN+rVV10's value.", "zero_point_term_to_add_eV": {"r²SCAN+rVV10": -0.02}}, {"quantity": "adsorption energy", "definition": "The energy of the path's start less that of the reactants apart. It's negative where the gas binds, before it reacts. Only places near the reacting sites were searched.", "eV": {"r²SCAN+rVV10": -2.97, "rev-vdW-DF2": -2.89, "RPBE": -1.23}, "zero_point_term_to_add_eV": {"r²SCAN+rVV10": -0.04}}, {"quantity": "reaction energy", "definition": "The energy of the path's end less that of the reactants apart. It's negative where the step releases energy. The product is the minimum in which this path ends, and may not be the lowest.", "eV": {"r²SCAN+rVV10": -3.21, "rev-vdW-DF2": -3.16, "RPBE": -1.59}, "zero_point_term_to_add_eV": {"r²SCAN+rVV10": -0.03}}], "rate_constants": {"about": "log₁₀ of rates in s⁻¹ over one saddle at one site, by harmonic transition-state theory. Each takes its method's energies, and r²SCAN+rVV10's quantum vibrations of the atoms that the zero-point terms cover, with those under 50 cm⁻¹ raised to that. The spread is that of the methods with dispersion. It isn't the whole error, since tunnelling, other paths, anharmonic motion and the other atoms' entropy are left out. None is given where a barrier is too low for the theory, or from a molecule that the method binds by under 3kT. They haven't been checked against measurements, and aren't rates of growth or etching.", "tables": [{"of": "Backwards from the path's end over the saddle.", "rates": [{"celsius": 100, "log10_per_second": {"r²SCAN+rVV10": 9.3, "rev-vdW-DF2": 8.7, "RPBE": 7.3}, "spread_in_decades": 0.6}, {"celsius": 200, "log10_per_second": {"r²SCAN+rVV10": 9.9, "rev-vdW-DF2": 9.5, "RPBE": 8.3}, "spread_in_decades": 0.4}, {"celsius": 300, "log10_per_second": {"r²SCAN+rVV10": 10.4, "rev-vdW-DF2": 10.0, "RPBE": 9.1}, "spread_in_decades": 0.4}, {"celsius": 400, "log10_per_second": {"r²SCAN+rVV10": 10.7, "rev-vdW-DF2": 10.4, "RPBE": 9.6}, "spread_in_decades": 0.3}]}]}, "notes": ["A separate search over sites and conformers found no product of this equation alone that lies more than 0.05 eV below this path's.", "In the potential, 10 of the 15 paths that were found reached the product with no saddle."], "states": {"about": "All of these are r²SCAN+rVV10's, unless a key names another method. An atom's number is its place in the cell, and a bonded neighbour is any atom within about 1.3 times the sum of the covalent radii, which at a saddle can be a mere contact. Energies count from the surface before the step, with any arriving gas far away. An imaginary wavenumber is from DFT's curvature along a direction that the optimiser's model gave, so its size is a lower limit. Stiff vibrations are the harmonic ones above 1300 cm⁻¹, of the atoms around the reacting bonds alone. Atoms' moments are Hirshfeld's. Where a molecule has no bound empty level, its LUMO is a state of its box. A d band's centre is taken from 10 eV below the Fermi level to 5 eV above. The dipole is the whole cell's, and is positive where its positive end is on top.", "in_order": [{"state": "the surface before the step", "is": "a minimum", "bonded_neighbours_Å": {"Co52": "9 Co at 2.39 to 2.46", "Co64": "9 Co at 2.39 to 2.46"}, "bader_charges_e": {"Co52": -0.02, "Co64": -0.02}, "moments_muB": {"cell": 114.57, "Co52": 1.8, "Co64": 1.8}, "work_function_eV": 5.11, "d_band_centres_from_the_fermi_level_eV": {"Co52": -1.72, "Co64": -1.72}, "cell's_moment_by_method_muB": {"r²SCAN+rVV10": 114.6, "rev-vdW-DF2": 106.6, "RPBE": 107.5}, "dipole_e_Å": 0.02}, {"state": "the arriving gas", "is": "a molecule of NiC₄O₄", "lengths_Å": {"Ni65–C66": 1.79}, "stiff_vibrations_per_cm": [2095, 2095, 2096, 2170], "bonded_neighbours_Å": {"Ni65": "C72 1.79, C68 1.79, C70 1.79, C66 1.79", "C66": "O67 1.14, Ni65 1.79"}, "bader_charges_e": {"Ni65": 0.61, "C66": 1.03}, "homo_lumo_gap_eV": {"r²SCAN+rVV10": 4.84}}, {"state": "the path's start", "is": "a minimum", "energy_eV": -2.97, "lengths_Å": {"Ni65–C66": 2.05, "Ni65–Co52": 2.45, "C66–Co64": 1.83}, "stiff_vibrations_per_cm": [1831, 1836, 1856, 2129], "bonded_neighbours_Å": {"Co52": "C70 1.83, 9 Co at 2.44 to 2.55, Ni65 2.45", "Co64": "C66 1.83, 9 Co at 2.45 to 2.55, Ni65 2.45", "Ni65": "C72 1.77, C68 2.02, C70 2.04, C66 2.05, Co52 2.45, Co64 2.45, Co63 2.46", "C66": "O67 1.17, Co64 1.83, Ni65 2.05"}, "bader_charges_e": {"Co52": 0.03, "Co64": 0.03, "Ni65": 0.45, "C66": 0.74, "sum over the atoms from the gas": -0.9}, "moments_muB": {"cell": 113.81, "Co52": 1.32, "Co64": 1.32, "Ni65": -0.03, "C66": -0.05}, "work_function_eV": 5.51, "dipole_e_Å": -0.17, "other_bonds_since_the_reactants": "Co52–C70, Co63–Ni65, Co63–C68 and Co64–Ni65 formed"}, {"state": "the saddle", "is": "a saddle", "energy_eV": -2.97, "lengths_Å": {"Ni65–C66": 2.24, "Ni65–Co52": 2.42, "C66–Co64": 1.79}, "imaginary_wavenumber_per_cm": 46, "stiff_vibrations_per_cm": [1794, 1838, 1879, 2126], "bonded_neighbours_Å": {"Co52": "C70 1.85, Ni65 2.42, 9 Co at 2.42 to 2.56", "Co64": "C66 1.79, 9 Co at 2.46 to 2.54, Ni65 2.50", "Ni65": "C72 1.77, C70 1.97, C68 1.99, C66 2.24, Co52 2.42, Co63 2.44, Co64 2.50", "C66": "O67 1.17, Co64 1.79, Ni65 2.24"}, "bader_charges_e": {"Co52": 0.03, "Co64": 0.04, "Ni65": 0.45, "C66": 0.76, "sum over the atoms from the gas": -0.94}, "moments_muB": {"cell": 113.82, "Co52": 1.36, "Co64": 1.26, "Ni65": -0.03, "C66": -0.05}, "work_function_eV": 5.51, "dipole_e_Å": -0.16, "other_bonds_since_the_reactants": "Co52–C70, Co63–Ni65 and Co63–C68 formed"}, {"state": "the path's end", "is": "a minimum", "energy_eV": -3.21, "lengths_Å": {"Ni65–C66": 3.98, "Ni65–Co52": 2.38, "C66–Co64": 3.2}, "stiff_vibrations_per_cm": [1817, 1837, 2009, 2114], "bonded_neighbours_Å": {"Co52": "C70 1.86, Ni65 2.38, 9 Co at 2.44 to 2.54", "Co64": "9 Co at 2.38 to 2.51, Ni65 2.53", "Ni65": "C72 1.76, C70 1.95, C68 1.95, Co63 2.37, Co52 2.38, Co64 2.53", "C66": "O67 1.15, Co61 1.75"}, "bader_charges_e": {"Co52": 0.0, "Co64": 0.05, "Ni65": 0.38, "C66": 0.9, "sum over the atoms from the gas": -0.88}, "moments_muB": {"cell": 113.74, "Co52": 1.3, "Co64": 1.91, "Ni65": 0.04, "C66": -0.06}, "work_function_eV": 5.55, "dipole_e_Å": -0.18, "other_bonds_since_the_reactants": "Co52–C70, Co61–C66, Co63–Ni65, Co63–C68 and Co64–Ni65 formed"}]}, "structures": {"about": "Positions in Å of the reacting groups and the atoms that hold them, with the vacuum along +z. The slab is periodic in its plane, so two bonded atoms may be printed a cell apart. The minima and saddles are r²SCAN+rVV10's.", "the path's start": "Co52 -2.43 7.13 12.10; Co61 -6.16 9.27 11.97; Co63 -3.70 4.92 12.11; Co64 -4.96 7.13 12.10; Ni65 -3.69 6.41 14.07; C66 -5.52 7.31 13.83; O67 -6.27 7.62 14.68; C68 -3.66 4.40 13.87; O69 -3.63 3.60 14.73; C70 -1.86 7.28 13.83; O71 -1.09 7.56 14.67; C72 -3.70 6.46 15.83; O73 -3.71 6.50 16.97", "the saddle": "Co52 -2.43 7.14 12.07; Co61 -6.15 9.26 11.97; Co63 -3.71 4.92 12.10; Co64 -4.95 7.13 12.12; Ni65 -3.56 6.37 14.06; C66 -5.54 7.37 13.79; O67 -6.19 7.67 14.72; C68 -3.62 4.39 13.87; O69 -3.58 3.57 14.71; C70 -1.75 7.10 13.79; O71 -0.87 7.27 14.56; C72 -3.62 6.48 15.82; O73 -3.65 6.55 16.96", "the path's end": "Co52 -2.44 7.14 12.11; Co61 -6.16 9.25 12.11; Co63 -3.70 4.94 12.09; Co64 -4.94 7.12 11.98; Ni65 -3.64 6.35 14.00; C66 -6.19 9.39 13.85; O67 -6.20 9.49 14.99; C68 -3.89 4.41 13.86; O69 -4.02 3.58 14.68; C70 -2.19 7.65 13.87; O71 -1.61 8.26 14.68; C72 -4.35 6.70 15.57; O73 -4.84 6.93 16.57"}, "run_times": ["search for the step's paths with the learned potential PET-MAD and D3(BJ) (73 atoms): 4,242 s on 16 vCPUs (AMD EPYC).", "first guesses at the step's saddles with the learned potential PET-MAD and D3(BJ) (73 atoms): 296 s on 16 vCPUs (AMD EPYC).", "searches for saddles and their ends with a learned potential, and not DFT, 3 runs (73 atoms): 18 to 494 s each on one shared H100.", "turning groups about their bonds, with no energies: 2 s on 4 vCPUs (Intel Xeon).", "relaxations with a learned potential, and not DFT, 2 runs (73 atoms): 17 to 28 s each on one shared H100.", "checks of the proposed structures with the learned potential PET-MAD and D3(BJ), 2 runs (73 atoms): 16 to 312 s each on 8 vCPUs (Intel Xeon).", "r²SCAN+rVV10 relaxation in our DFT code, with the learned potential PET-OMat choosing the steps (64 atoms): 397 s on 16 vCPUs (AMD EPYC).", "r²SCAN+rVV10 single point in our DFT code, with a search for lower electronic states, 11 runs (64 to 73 atoms): 331 to 1,284 s each on 16 vCPUs (AMD EPYC, AMD EPYC 9755, Intel Xeon, Intel Xeon 6975P-C, Intel Xeon Platinum 8259CL).", "r²SCAN+rVV10 relaxation of a molecule in our DFT code, with the learned potential PET-MAD choosing the steps (9 atoms): 34 s on 8 vCPUs (AMD EPYC).", "r²SCAN+rVV10 single point of a molecule in our DFT code, with a search for lower electronic states (9 atoms): 33 s on 8 vCPUs (AMD EPYC).", "r²SCAN+rVV10 search for saddles and their ends in our DFT code, with the learned potential PET-MAD choosing the steps (73 atoms): 29,836 s on 16 vCPUs (AMD EPYC).", "r²SCAN+rVV10 relaxation in our DFT code, with the learned potential PET-MAD choosing the steps, 7 runs (73 atoms): 514 to 2,082 s each on 16 vCPUs (AMD EPYC, Intel Xeon).", "search for the lowest product with the learned potential PET-MAD and D3(BJ) (73 atoms): 363 s on 16 vCPUs (AMD EPYC).", "rev-vdW-DF2 single point of a molecule in our DFT code, with a search for lower electronic states (9 atoms): 54 s on 8 vCPUs (Intel Xeon).", "RPBE single point of a molecule in our DFT code, with a search for lower electronic states (9 atoms): 12 s on 8 vCPUs (AMD EPYC).", "rev-vdW-DF2 single point in our DFT code, with a search for lower electronic states (64 atoms): 243 s on 16 vCPUs (AMD EPYC).", "RPBE single point in our DFT code, with a search for lower electronic states (64 atoms): 204 s on 16 vCPUs (Intel Xeon).", "rev-vdW-DF2 single points on 3 structures in our DFT code, with a search for lower electronic states (73 atoms): 644 s on 16 vCPUs (AMD EPYC).", "RPBE single points on 3 structures in our DFT code, with a search for lower electronic states (73 atoms): 484 s on 16 vCPUs (AMD EPYC).", "r²SCAN+rVV10 force constants by finite differences in our DFT code, 4 runs (64 to 73 atoms): 1,107 to 9,313 s each on 16 vCPUs (AMD EPYC, Intel Xeon).", "r²SCAN+rVV10 force constants by finite differences in our DFT code (9 atoms): 457 s on 8 vCPUs (Intel Xeon)."]}